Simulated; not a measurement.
{"formula": "Ni2Mn3O8", "space_group": "C2/m", "property": "effective masses", "method": {"name": "r²SCAN+U without spin–orbit coupling or phonons, as the bare bands' conductivity masses, averaged over each edge's carriers at 300 K", "program": "The DFT code and BoltzTraP2 26.3.1", "known_error": "We have no test on magnets, whose masses depend strongly on the functional and the U."}, "notes": ["A carrier's mass is the harmonic mean over directions.", "The distance to the next band is the least at one k-point, among the states within 0.1 eV of the edge.", "A density-of-states mass is that of one band with both spins which would hold as many carriers.", "The moments are held in their order, which a real crystal may have lost at 300 K. Another order, even of nearly the same energy, can halve or double a heavy mass.", "These masses can depend strongly on the U, and with the same U two codes differed by a quarter in one of our tests. Real carriers in such a crystal may hop as small polarons, which are left out.", "Coordinates of k are in the reciprocal axes of the conventional cell.", "The remaining notes are on the crystal's structure and ground state.", "In our tests on oxides, the gap in r²SCAN with a U missed measured ones by 0.5 eV on average, and was about as often too wide as too narrow.", "r²SCAN+U can choose the wrong magnetic order, or give one to a crystal that really has none."], "structure": {"cell": {"a": 9.403, "b": 5.69, "c": 4.875, "beta": 96.67}, "sites": [["Ni", "4i", 0.29, 0, 0.9431], ["Mn", "2a", 0, 0, 0], ["Mn", "4h", 0, 0.2563, 0.5], ["O", "4i", 0.1034, 0, 0.3501], ["O", "4i", 0.3916, 0, 0.617], ["O", "8j", 0.117, 0.2289, 0.8498]], "relaxed_in": "r²SCAN+U (U = 2.4 eV on Ni and 1.7 eV on Mn)", "starting_structure": "a calculated one, made by putting other elements into a structure from the Materials Project or the Crystallography Open Database and relaxing it with the learned potential PET-OMat"}, "values": {"electron_mass_mₑ": 1.8, "electron_masses_by_direction_mₑ": {"at 3° from the normal to the ab plane": 1.2, "along b": 2.4, "at 3° from a": 2.5}, "electron_density_of_states_mass_mₑ": 2.7, "effective_density_of_conduction_states_at_300_K_per_cm3": 1.1e+20, "conduction_bottom_at": "near k = (0.81, 0, −0.48)", "distance_to_the_next_conduction_band_of_its_spin_eV": 0.19, "distance_to_the_conduction_bottom_of_the_other_spin_eV": 0.43, "hole_mass_mₑ": 2.0, "hole_masses_by_direction_mₑ": {"along b": 1.4, "at 7° from [101]": 1.6, "at 28° from [10−1]": 5.2}, "hole_density_of_states_mass_mₑ": 2.4, "effective_density_of_valence_states_at_300_K_per_cm3": 9.3e+19, "valence_top_at": "near k = (0.25, 0, 0.19)", "distance_to_the_next_valence_band_of_its_spin_eV": 0.42, "distance_to_the_valence_top_of_the_other_spin_eV": 0.11}, "ground_state": {"method": "r²SCAN+U", "program": "dft", "energy_above_hull_meV_per_atom": 29, "magnetic_order": "ferrimagnetic"}, "notes_on_the_results": {"notes": ["The conduction band comes within 0.02 eV of its bottom at the zone-boundary point k = (1, 0, −0.5) too."]}, "run_times": {"this_property": ["r²SCAN+U single point with band energies, 6 runs (13 atoms, 288 k-points, spin-polarised): from 10 s (bands at 2 k-points) to 31 s (bands at 268 k-points) on 16 vCPUs (AMD EPYC), summing to 2.4 min.", "BoltzTraP2, band interpolation and Boltzmann transport (13 atoms, 8 bands, 632 irreducible k-points): 11 s on 4 vCPUs (Intel Xeon).", "Together these used 38 vCPU-minutes."]}}